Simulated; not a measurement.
{"formula": "Ba2WO3F4", "space_group": "Cc", "property": "elastic stiffness", "method": {"name": "r²SCAN, from the stresses under strains of about 1% with the atoms relaxed, at 0 K", "program": "dft", "known_error": "In our tests of r²SCAN on semiconductors and insulators without moments, the bulk modulus was typically 6% from the measured one (167 crystals), and the shear modulus 4%, mostly too high (57)."}, "notes": ["The constants are the independent ones, in Voigt's notation, with x along a and y in the plane of a and b.", "The first three moduli are a polycrystal's, as Hill's means of Reuss's and Voigt's bounds, and they give the sound speeds and the Debye temperature. The hydrostatic bulk modulus is a single crystal's, in the limit of zero pressure. The minimum conductivity is Cahill's estimate of what vibrations alone would carry in the same solid fully disordered, at high temperature, and isn't the crystal's.", "An elastically stable crystal can still have unstable vibrations.", "The values leave out spin–orbit coupling.", "The remaining notes are on the crystal's structure and ground state.", "In a wide-gap oxide of Ti, V, Nb, Ta, Mo or W, the gap in r²SCAN is typically 0 to 15% below the measured edge of absorption, by our tests.", "With spin–orbit coupling a gap in r²SCAN is usually too narrow, so it needn't be nearer the real one than the gap without."], "structure": {"cell": {"a": 11.481, "b": 9.438, "c": 7.186, "beta": 126.06}, "sites": [["Ba", "4a", 0, 0.1181, 0], ["Ba", "4a", 0.2076, 0.3246, 0.6716], ["W", "4a", 0.3827, 0.031, 0.5483], ["O", "4a", 0.0583, 0.4077, 0.1783], ["O", "4a", 0.2833, 0.1835, 0.3929], ["O", "4a", 0.3674, 0.0607, 0.7919], ["F", "4a", 0.0022, 0.1507, 0.3785], ["F", "4a", 0.1886, 0.0834, 0.893], ["F", "4a", 0.32, 0.4628, 0.0567], ["F", "4a", 0.4619, 0.1664, 0.1905]], "relaxed_in": "r²SCAN", "starting_structure": "a calculated one from the Materials Project"}, "values": {"bulk_modulus_GPa": 65.4, "shear_modulus_GPa": 30.1, "young_modulus_GPa": 78.4, "poisson_ratio": 0.3, "elastically_stable": true, "elastic_constants_GPa": {"C11": 97.9, "C12": 45.9, "C13": 50.7, "C22": 94.8, "C23": 48.1, "C33": 122, "C44": 29.4, "C55": 37.6, "C66": 33.4, "C15": -17.3, "C25": 2.8, "C35": -15.0, "C46": 2.3}, "density_g_per_cm3": 6.15, "hydrostatic_bulk_modulus_GPa": 63.8, "bulk_modulus_bounds_GPa": [63.8, 67.1], "shear_modulus_bounds_GPa": [28.9, 31.4], "universal_anisotropy_index": 0.48, "bulk_over_shear_modulus": 2.17, "young_moduli_along_x_y_z_GPa": [62.3, 62.5, 84.4], "linear_compressibilities_along_x_y_z_per_TPa": [6.4, 5.32, 3.96], "longitudinal_sound_speed_km_per_s": 4.15, "transverse_sound_speed_km_per_s": 2.21, "mean_sound_speed_km_per_s": 2.47, "debye_temperature_K": 294, "minimum_lattice_thermal_conductivity_W_per_m_K": 0.76}, "ground_state": {"method": "r²SCAN", "program": "dft", "energy_above_hull_meV_per_atom": 0, "magnetic_order": "none"}, "run_times": {"this_property": ["r²SCAN relaxation in a fixed cell for the elastic constants, 9 runs (20 atoms, 60 k-points): from 20 s to 41 s (both of those: 6 steps) on 16 vCPUs (AMD EPYC), summing to 4.7 min."]}}